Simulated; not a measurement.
{"formula": "Ni2MnGa", "space_group": "Fm-3m", "property": "the elastic constants, and the bulk, shear and Young's moduli, in a hybrid", "method": {"name": "small strains in a hybrid, starting from the crystal as relaxed in PBE0", "program": "dft", "run_in": "PBE0", "in_general": "The crystal is strained slightly along each independent direction, in the hybrid that relaxed it and its own magnetic order. Each cell's atoms are relaxed on a coarse k-mesh, and r²SCAN's change of stress on a fine one corrects for that, except in a magnetic or correlated insulator, or where a strain nearly closes r²SCAN's gap. The moduli are Hill's means at 0 K. The DFT code relaxes the crystal and each strained cell's atoms, and gives the stresses. Our own scripts combine them and fit the constants."}, "caution": "Some of these results are doubtful; see the notes after them.", "values": {"bulk_modulus_in_GPa": null, "shear_modulus_in_GPa": null, "Young's_modulus_in_GPa": null}, "structure": {"cell": {"a": 5.859}, "sites": [["Ni", "8c", 0.25, 0.25, 0.25], ["Mn", "4a", 0, 0, 0], ["Ga", "4b", 0.5, 0.5, 0.5]], "relaxed_in": "PBE0", "starting_structure": "a calculated one from the Materials Project"}, "notes_on_the_results": {"notes": ["There are no reliable elastic constants in PBE0. A strained cell lies 2.5 meV per atom higher than it would if its stress were linear in the strain, so the stresses give no reliable elastic constants. That can happen where a strain lets an open shell's orbitals or spins settle into another state, or where the crystal is near an instability.", "A linear fit to the stresses all the same gives, in GPa, C₁₁ = 113, C₁₂ = 222, C₄₄ = 111 (atoms relaxed under strains of about 2%). By those the crystal would be mechanically unstable. These numbers may be far off, and don't count as results."]}, "run_times": {"this_calculation": ["r²SCAN relaxation in a fixed cell for the elastic constants, 3 runs (4 atoms, 18×18×18 k-mesh, spin-polarised): from 12 s (1 step) to 2.6 min (3 steps) on 16 vCPUs, summing to 5.1 min.", "PBE0 relaxation in a fixed cell for the elastic constants, 3 runs (4 atoms, 432 k-points, spin-polarised): from 74 s (1 step) to 4.7 min (3 steps) on 16 vCPUs, summing to 9.8 min.", "r²SCAN single point for the elastic constants, 6 runs (4 atoms, spin-polarised): from 15 s (432 k-points) to 91 s (18×18×18 k-mesh) on 4 vCPUs (AMD EPYC), summing to 5.0 min.", "r²SCAN single point for the elastic constants, 2 runs (4 atoms, 18×18×18 k-mesh, spin-polarised): 38 to 63 s each on 16 vCPUs (Intel Xeon).", "PBE0 single point for the elastic constants, 2 runs (4 atoms, 9×9×9 k-mesh, spin-polarised): 3.7 to 7.4 min each on 16 vCPUs.", "Together these used 7.7 vCPU-hours."]}}